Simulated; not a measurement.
{"formula": "BaCo10As6", "space_group": "Pnma", "property": "orbital make-up of the electronic states", "method": {"name": "r²SCAN, with Löwdin's projections of the states", "program": "our DFT code", "known_error": "In our tests on 61 crystals, our DFT code and VASP agreed within 0.05 eV on a centre and 1 point on a share nine times in ten, but another choice of orbitals often changes a share by 10 to 60% of itself, and typically moves a centre by 0.1 eV, or by 0.3 for an early metal's d and 0.7 for a metal's p."}, "notes": ["Our DFT code projects the states on free atoms' orbitals, made orthogonal by Löwdin's method, and our own script averages over energy, so counts and shares are approximate.", "A shell's centre is the mean energy of the middle 80% of its filled states, over all its element's atoms, and its marks are the means around their 10% and 90% points. Its count includes its share of the bonds, so a formally empty shell has one too.", "Energies are from the Fermi level, and states are counted down to −12 eV, or −17 for Ba 5p, As 4s and As 4p. A shell may have gaps between its marks, so its centre is a mean and needn't be a level. Weight in a distant band can pull a mark far out, and the centre too.", "Densities of states are of both spins, and are converged to about 5%, except beside narrow peaks and in dips. Those at the Fermi level are averaged over about 0.1 eV, so beside a steep edge they take in its tail.", "The rest of the states lies in shells that aren't named, such as most elements' outer s, or in no orbital, as between the atoms. Most metals' empty p shells aren't projected on, so their neighbours' counts and shares take in part of that weight.", "The empty d shell of Ba is projected on for the shares, and not for the counts.", "The d shell of Ba is wide enough to take in part of the neighbours' states, so its weight at the Fermi level can be too high.", "These states are calculated without spin–orbit coupling, which would split Ba 5p.", "The remaining notes are on the crystal's structure and ground state.", "r²SCAN puts the magnetic metals Cr, Fe and Co too low in energy beside many of their compounds, so one that has been made can seem unstable, most of all where that element is among its competing phases.", "r²SCAN can give a metal moments that are too large, or that the real one lacks, and can choose the wrong order."], "values": {"filled_shells": {"Ba 5p": {"electrons_per_atom": 6.0, "centre_eV": -13.49, "lower_mark_eV": -14.1, "upper_mark_eV": -11.9}, "Co 3d": {"electrons_per_atom": 7.9, "centre_eV": -2.12, "lower_mark_eV": -4.4, "upper_mark_eV": -0.6}, "As 4s": {"electrons_per_atom": 1.6, "centre_eV": -12.2, "lower_mark_eV": -13.7, "upper_mark_eV": -7.9}, "As 4p": {"electrons_per_atom": 3.9, "centre_eV": -4.6, "lower_mark_eV": -6.8, "upper_mark_eV": -1.8}}, "states_at_the_fermi_level_per_eV_per_atom": 0.46, "mean_states_per_eV_per_atom_in_ranges_from_the_fermi_level": {"−1.5 to 0 eV": 1.22, "−0.3 to 0 eV": 0.52, "0 to 0.3 eV": 0.49, "0 to 1.5 eV": 0.65}, "shares_at_the_fermi_level_percent": {"Co 3d": 71, "As 4p": 18, "Ba 5d": 3, "As 4s": 2, "the rest": 6}, "states_at_the_fermi_level_per_eV_per_atom_of_its_element": {"Ba 5d": 0.2, "Co 3d": 0.55, "As 4s": 0.022, "As 4p": 0.23}}, "structure": {"cell": {"a": 16.304, "b": 6.81, "c": 8.983}, "sites": [["Ba", "4c", 0.2499, 0.25, 0.0405], ["Co", "4c", 0.0414, 0.25, 0.818], ["Co", "4c", 0.2023, 0.25, 0.6552], ["Co", "4c", 0.2972, 0.25, 0.4193], ["Co", "4c", 0.4378, 0.25, 0.2416], ["Co", "8d", 0.0653, 0.0062, 0.2836], ["Co", "8d", 0.0706, 0.059, 0.5693], ["Co", "8d", 0.0736, 0.5628, 0.0073], ["As", "4c", 0.0428, 0.25, 0.0859], ["As", "4c", 0.1577, 0.25, 0.4094], ["As", "4c", 0.3423, 0.25, 0.6678], ["As", "4c", 0.4563, 0.25, 0.9801], ["As", "8d", 0.1489, 0.0058, 0.7901]], "relaxed_in": "r²SCAN", "starting_structure": "a measured one from the Crystallography Open Database"}, "ground_state": {"method": "r²SCAN", "program": "our DFT code", "energy_above_hull_meV_per_atom": 60, "magnetic_order": "antiferromagnetic"}, "notes_on_the_results": {"notes": ["Within 1.5 eV of the Fermi level the density of states, per eV and atom and averaged over about 0.1 eV, is highest (1.93) at the lower end of that range. Within 1.5 eV of the Fermi level it is lowest (0.42) at +0.45 eV."]}, "run_times": {"this_property": ["Our DFT code, r²SCAN single point with density of states, 2 runs (68 atoms, 60 k-points, 320-point k-mesh for the density of states, spin-polarised): 48 to 77 min each on 16 vCPUs.", "Of these, the runs added for the analysis of the shells (methods run: r²SCAN) used 13 vCPU-hours.", "Of these, the runs added for the analysis of the Fermi level (methods run: r²SCAN) used 21 vCPU-hours.", "A calculation may also rest on runs that weren't added for it."]}}